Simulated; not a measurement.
{"formula": "BaMgAg2", "space_group": "R3m", "property": "relaxed structure and formation energy", "method": {"name": "r²SCAN", "program": "dft", "known_error": "On alloys and other crystals with few anions or none in our tests, it missed measured formation enthalpies by 0.05 eV per atom and volumes by 1.5% on average. Its competing phases and elements may have used any of our builds. Put on one zero, their energies agreed within 0.13 meV per atom in nine of ten, but about one magnetic run in fifty ended in another state."}, "notes": ["The hull is built from a list of measured and predicted phases of these elements, in the same method. Most of those were relaxed by a learned potential and then loosely by DFT, which in a few left the potential's cell as it was.", "In our tests the cohesive energies of 22 transition metals missed by 0.4 eV per atom on average, and a compound carries its elements' errors in proportion.", "The states at the Fermi level are averaged over about 0.1 eV.", "A label such as Ag1 counts that element's sites, in the structure's order.", "The formation energy is relative to bcc Ba, hcp Mg and fcc Ag."], "caution": "Some of these results are doubtful; see the notes after them.", "structure": {"cell": {"a": 4.787, "c": 17.604}, "sites": [["Ba", "3a", 0, 0, 0], ["Mg", "3a", 0, 0, 0.1936], ["Ag", "3a", 0, 0, 0.5063], ["Ag", "3a", 0, 0, 0.8052]], "relaxed_in": "r²SCAN", "before_relaxation": {"source": "a calculated one from the Alexandria database", "space_group": "Cm", "cell": {"a": 8.337, "b": 4.848, "c": 6.519, "beta": 116.24}, "sites": [["Ba", "2a", 0, 0, 0], ["Mg", "2a", 0.1934, 0, 0.5871], ["Ag", "2a", 0.5082, 0, 0.5323], ["Ag", "2a", 0.8007, 0, 0.412]]}}, "values": {"formation_energy_eV_per_atom": -0.16, "energy_above_hull_meV_per_atom": 87, "cohesive_energy_eV_per_atom": 2.53, "band_gap_eV": 0.0, "states_at_fermi_level_per_eV_per_atom": 0.53, "unenhanced_sommerfeld_coefficient_mJ_per_K2_per_mol_of_atoms": 1.26, "density_g_per_cm3": 5.38, "volume_Å3_per_atom": 29.11, "magnetic_order": "none", "dimensions_of_bonding": 3, "is_polar": true, "nearest_neighbours_Å": {"Mg–Ag": 2.79, "Ag–Ag": 2.83, "Ba–Mg": 3.41}, "neighbours": {"Ba": "4 Mg (1 at 3.41 and 3 at 3.70 Å) and 10 Ag at 3.43 to 4.11 Å", "Mg": "6 Ag (3 at 2.79 and 3 at 2.93 Å) and 4 Ba (1 at 3.41 and 3 at 3.70 Å)", "Ag1": "3 Mg at 2.79 Å, 3 Ag at 2.83 Å and 6 Ba (3 at 3.95 and 3 at 4.11 Å) [distorted icosahedron]", "Ag2": "3 Ag at 2.83 Å, 3 Mg at 2.93 Å and 4 Ba (1 at 3.43 and 3 at 3.69 Å)"}, "lowest_mixture_of_other_formulas": [{"formula": "BaAg2", "space_group": "P6/mmm", "share_of_atoms": 0.562, "formation_energy_eV_per_atom": -0.291, "structure_is_from": "the Materials Project"}, {"formula": "BaMg4Ag2", "space_group": "P4_2/mnm", "share_of_atoms": 0.438, "formation_energy_eV_per_atom": -0.191, "structure_is_from": "Alexandria"}], "energy_above_that_mixture_meV_per_atom": 87}, "notes_on_the_results": {"notes": ["DFT reaches this structure both by itself and after a learned potential has taken the relaxation's first steps. No distortion of lower symmetry was looked for, except any that an order of spins or orbitals brings, so the crystal may be unstable against one.", "The crystal's relaxation began in space group Cm with 4 atoms in the primitive cell, and ended within 0.03 Å of the higher symmetry of space group R3m.", "Another structure of this formula, one from Alexandria in space group R-3m, lies 82 meV per atom below the crystal. That structure has a formation energy of −0.242 eV per atom and 28.6 Å³ per atom, and is listed with 4 atoms in its primitive cell. On its own mesh of k-points, that structure's gap is zero in r²SCAN.", "The BaAg₂ in the mixture lies 7 meV per atom below a measured form, which is in space group Imma (COD 2009180).", "No lower state came from starting with parallel spins."]}, "run_times": {"relaxation_and_ground_state": ["The learned potential PET-MAD, first guess at the structure, which DFT may not use (4 atoms): 15 s on 4 vCPUs (AMD EPYC).", "r²SCAN single point, 5 runs (4 atoms): from 12 s (300 k-points, light settings) to 29 s (300 k-points, spin-polarised, light settings) on 4 vCPUs (Intel Xeon), summing to 2.0 min.", "r²SCAN relaxation, 2 runs (4 atoms, 6 steps): 14 s (360 k-points) and 68 s (1,960 k-points) on 16 vCPUs (Intel Xeon).", "r²SCAN relaxation (4 atoms, 144 k-points, 4 steps): 26 s on 4 vCPUs (Intel Xeon).", "r²SCAN single point with band energies (4 atoms, 384 k-points, bands at 506 k-points): 14 s on 16 vCPUs (Intel Xeon).", "Together these used 36 vCPU-minutes."]}}